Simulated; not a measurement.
{"formula": "FeRh6B3", "space_group": "Cm", "property": "relaxed structure and formation energy", "method": {"name": "r²SCAN", "program": "dft", "known_error": "On magnetic metals in our tests, it missed measured formation enthalpies by 0.08 eV per atom and volumes by 2% on average. Its competing phases and elements may have used any of our builds. Put on one zero, their energies agreed within 0.13 meV per atom in nine of ten, but about one magnetic run in fifty ended in another state."}, "notes": ["A learned potential took the relaxation's first steps, and DFT finished it. No distortion of lower symmetry was looked for, except any that an order of spins or orbitals brings, so the crystal may be unstable against one.", "The hull is built from a list of measured and predicted phases of these elements, in the same method. Most of those were relaxed by a learned potential and then loosely by DFT, which in a few left the potential's cell as it was.", "In our tests the cohesive energies of 22 transition metals missed by 0.4 eV per atom on average, and a compound carries its elements' errors in proportion.", "The states at the Fermi level are averaged over about 0.1 eV.", "A label such as Rh1 counts that element's sites, in the structure's order.", "The formation energy is relative to ferromagnetic bcc Fe, fcc Rh and α-rhombohedral B.", "Our list of phases has no other structure of this formula, so none was compared.", "The relaxed crystal is itself among the listed phases, one from the Materials Project.", "r²SCAN puts the magnetic metals Cr, Fe and Co too low in energy beside many of their compounds, so one that has been made can seem unstable, most of all where that element is among its competing phases. In our tests, the formation energies of CoSb, Co₂P, Zr₂Co, HfCo₂, FeGe, FeSi and Cr₃Si lay about 0.1 to 0.2 eV per atom above measured ones, but those of Pt's alloys with Cr or Fe (CrPt₃, FePt, FePt₃ and Fe₃Pt) lay about as far below.", "r²SCAN can give a metal moments that are too large, or that the real one lacks, and can choose the wrong order."], "values": {"formation_energy_eV_per_atom": -0.289, "energy_above_hull_meV_per_atom": 40, "cohesive_energy_eV_per_atom": 5.88, "band_gap_eV": 0.0, "states_at_fermi_level_per_eV_per_atom": 0.68, "unenhanced_sommerfeld_coefficient_mJ_per_K2_per_mol_of_atoms": 1.61, "density_g_per_cm3": 10.27, "volume_Å3_per_atom": 11.41, "magnetic_order": "ferromagnetic", "kind_of_order_is_decided_in_this_method": true, "net_moment_μB_per_formula_unit": 4.89, "dimensions_of_bonding": 3, "is_polar": true, "nearest_neighbours_Å": {"Rh–B": 2.07, "Fe–B": 2.23}, "neighbours": {"Fe": "4 B (2 at 2.23 to 2.26 and 2 at 2.62 to 2.68 Å, the nearest two 96° apart), 10 Rh at 2.59 to 2.88 Å and 1 Fe at 2.66 Å", "Rh1": "3 B (1 at 2.19 and 2 at 2.20 Å), 8 Rh at 2.64 to 2.87 Å and 4 Fe (2 at 2.78 and 2 at 2.88 Å)", "Rh2": "2 B at 2.13 Å (102° apart), 2 Fe at 2.64 Å and 9 Rh at 2.65 to 2.87 Å [2 more B at 2.78 Å]", "Rh3": "4 B (2 at 2.11 and 2 at 2.65 Å, the nearest two 99° apart) and 11 Rh at 2.65 to 2.98 Å", "Rh4": "3 B (1 at 2.12 and 2 at 2.13 Å), 2 Fe at 2.74 Å and 10 Rh at 2.77 to 2.98 Å", "Rh5 and Rh6": "3 B at 2.07 to 2.19 Å, 9 Rh at 2.76 to 2.98 Å and 2 Fe at 2.66 to 2.86 Å [1 more B at 2.88 to 2.92 Å]", "Rh7 and Rh8": "3 B at 2.07 to 2.22 Å, 1 Fe at 2.77 to 2.79 Å and 10 Rh at 2.78 to 2.98 Å [1 more B at 2.93 to 2.94 Å]", "Rh9": "4 B (2 at 2.16, 1 at 2.58 and 1 at 2.60 Å, the nearest two 95° apart), 2 Fe at 2.59 and 2.64 Å and 9 Rh at 2.64 to 2.93 Å", "B1": "6 Rh at 2.09 to 2.17 Å and 2 Fe at 2.68 Å", "B2": "6 Rh (4 at 2.07 to 2.19 and 2 at 2.60 Å) and 2 Fe at 2.23 Å", "B3": "7 Rh (5 at 2.07 to 2.20 and 2 at 2.58 to 2.65 Å) and 1 Fe at 2.26 Å", "B4": "6 Rh at 2.10 to 2.22 Å and 1 Fe at 2.62 Å"}, "lowest_mixture_of_other_formulas": [{"formula": "Rh3B2", "space_group": "P6_3/mmc", "share_of_atoms": 0.5, "formation_energy_eV_per_atom": -0.376, "structure_is_from": "our own calculations"}, {"formula": "Rh2B", "space_group": "P2_1/m", "share_of_atoms": 0.3, "formation_energy_eV_per_atom": -0.316, "structure_is_from": "our own calculations"}, {"formula": "FeRh", "space_group": "Pm-3m", "share_of_atoms": 0.2, "formation_energy_eV_per_atom": -0.235, "structure_is_from": "the Materials Project"}], "energy_above_that_mixture_meV_per_atom": 40}, "measured": ["Measured on FeRh6B3 (alloy, P63mc): saturation moment per atom 0.36 μB (magnetisation measurement)."], "structure": {"cell": {"a": 12.899, "b": 7.45, "c": 4.749, "beta": 90.16}, "sites": [["Fe", "4b", 0, 0.1782, 0], ["Rh", "2a", 0.061, 0, 0.4881], ["Rh", "2a", 0.1763, 0, 0.9716], ["Rh", "2a", 0.2714, 0, 0.4767], ["Rh", "2a", 0.3973, 0, 0.0049], ["Rh", "2a", 0.6016, 0, 0.8228], ["Rh", "2a", 0.8585, 0, 0.2965], ["Rh", "4b", 0.1656, 0.3124, 0.3073], ["Rh", "4b", 0.2941, 0.312, 0.8212], ["Rh", "4b", 0.4604, 0.1909, 0.494], ["B", "2a", 0.5396, 0, 0.2299], ["B", "2a", 0.9117, 0, 0.7085], ["B", "4b", 0.1369, 0.2221, 0.7115], ["B", "4b", 0.3254, 0.2146, 0.2269]], "relaxed_in": "r²SCAN", "before_relaxation": {"source": "a calculated one from the Materials Project", "space_group": "Cm", "cell": {"a": 12.999, "b": 7.519, "c": 4.761, "beta": 90.22}, "sites": [["Fe", "4b", 0, 0.1792, 0], ["Rh", "2a", 0.0613, 0, 0.4928], ["Rh", "2a", 0.1778, 0, 0.9765], ["Rh", "2a", 0.2724, 0, 0.4809], ["Rh", "2a", 0.3965, 0, 0.0036], ["Rh", "2a", 0.601, 0, 0.8286], ["Rh", "2a", 0.858, 0, 0.3058], ["Rh", "4b", 0.1663, 0.3131, 0.3186], ["Rh", "4b", 0.2942, 0.3124, 0.8247], ["Rh", "4b", 0.4604, 0.1904, 0.4952], ["B", "2a", 0.5399, 0, 0.2346], ["B", "2a", 0.9131, 0, 0.7224], ["B", "4b", 0.1349, 0.2209, 0.7258], ["B", "4b", 0.3252, 0.2162, 0.2317]]}}, "run_times": {"relaxation_and_ground_state": ["The learned potential PET-OMat, first guess at the structure, which DFT may not use (20 atoms): 10 s on 4 vCPUs (AMD EPYC).", "r²SCAN single point, 14 runs: from 16 s (20 atoms, 36 k-points, spin-polarised) to 9.2 min (40 atoms, 96 k-points, spin-polarised, light settings) on 4 vCPUs, summing to 42 min.", "r²SCAN single point, 2 runs (spin-polarised, light settings): 6 s (80 atoms, 48 k-points) and 8 s (40 atoms, 144 k-points) on one H100 GPU.", "r²SCAN single point, 5 runs (spin-polarised): from 50 s (40 atoms, 96 k-points, light settings) to 3.6 min (80 atoms, 96 k-points) on 16 vCPUs, summing to 8.3 min.", "r²SCAN relaxation (20 atoms, 168 k-points, spin-polarised, 6 steps): 88 s on 16 vCPUs (Intel Xeon).", "r²SCAN relaxation (40 atoms, 96 k-points, spin-polarised, 4 steps): 7 s on one H100 GPU.", "r²SCAN single point with band energies (20 atoms, 384 k-points, bands at 272 k-points, spin-polarised): 3.0 min on 16 vCPUs (Intel Xeon).", "Together these used 6.2 vCPU-hours and 21 s of an H100."]}}